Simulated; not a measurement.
{"material": "amorphous SiO₂/largely crystalline HfO₂ with an oxide layer of 75% P and 25% Li", "family": "dipole layers between amorphous silica and largely crystalline hafnia", "design": {"dopant": "Li", "codopant": "P", "share": 75}, "added_cations_1e14_per_cm2": {"Li": 1.81, "P": 5.44}, "method": "Learned potentials made this structure. NEP89 quenched the two films, and PET-MAD relaxed them, and then, with every mass set to 25 u, melted the middle of the stack at 5000 K, held it at 3200 K for 4.5 ps, cooled it to 1400 K in 9 ps and then to 100 K, and relaxed it. r²SCAN at 500 eV (PAW, Γ point, dipole correction) then relaxed it for up to 12 steps, towards 0.12 eV/Å. Atoms tagged 0 stayed where the potentials put them, and those tagged 2 moved as one body. The undoped stacks' and crystalline oxides' values were calculated beforehand in the DFT code, with the same PAW files. A threshold shift is the vacuum step of a blank, which is the same stack with a layer of HfO₂, less this stack's. In trials with P alone, no chain of bonds joined the silica to the hafnia in 3 of 16 cells. The shift of such a cell is that of two separate faces with the oxide between them, and not of a bonded gate stack.", "check_against_measurements": "This method missed its check: for six elements, differences between mean shifts were 0.32 V off, where 0.25 was allowed and predicting no change gives 0.44. That supports a large change's direction, and not its size. The other quantities are unchecked. No measured shift was compared for Li. No measured shift was compared for P.", "limits": "There is no silicon channel, gate metal or fixed charge, and the layer was put at the interface by hand. The potentials have no explicit long-range electrostatics. PET-MAD's energies favour large dipoles more than r²SCAN's do, so it probably exaggerates differences between layers. The slab's free faces can set its gap. The melt's height is fixed by an assumed volume for each oxide, which the added thickness mostly repeats.", "note": "This is one small glass. Its step scatters from glass to glass by 0.6 to 1.2 V, depending on the layer, so only the mean of many is a prediction. A state's shares are as the DFT code divides it among the atoms, and another division would give other shares.", "zero_of_the_shifts": "The blank only adds HfO₂ to HfO₂, which should shift nothing, yet its vacuum step lies 0.26 ± 0.05 V from that of the stack with no layer, for an unknown cause. So the zero of these shifts is unsure by about that much, and those from the blank were mostly more negative than the measured ones.", "threshold_shift_of_all_cells_V": {"mean": -0.681, "standard_error": 0.123, "cells": 127, "mean_from_the_stack_with_no_layer": -0.417}, "r2SCAN": {"vacuum_step_hafnia_less_silica_eV": 1.023, "slab_gap_eV": 3.258, "highest_filled_state_shares": {"Si": 0.0, "O": 0.96, "Hf": 0.04, "P": 0.0, "Li": 0.0}, "lowest_empty_state_shares": {"Si": 0.3, "O": 0.68, "Hf": 0.0, "P": 0.0, "Li": 0.01}, "threshold_shift_V": -2.998, "largest_force_left_eV_per_angstrom": 0.414, "dopants": {"Li": {"effective_coordination_number": 3.8, "oxygen_bond_angstrom": 1.92, "share_of_its_oxygens_on_Si": 0.5, "share_of_its_oxygens_on_Hf": 0.5}, "P": {"effective_coordination_number": 3.94, "oxygen_bond_angstrom": 1.545, "share_of_its_oxygens_on_Si": 0.08, "share_of_its_oxygens_on_Hf": 0.92}}, "Si_O_Si_bridges": 46, "oxygens_on_one_Si": 4, "O_O_bonds": 0}, "structure_from_the_learned_potentials": {"cell_angstrom": [10.5, 10.5, 30.0], "elements": "Si Si O O O Si O Si Si O O Si O O Si O O O O O O Si O O Si Si Si Si O O O Si O O O O Si O Si O O O O O Si O O O Si O O Si O Si O O Si O O O Si O Si O O O O O Si O Si O O O O Hf O Hf O Hf O O Hf O Hf Hf O O Hf O O O Hf O Hf O Hf O O O Hf O Hf O Hf Hf O Hf O O O O O O O O O O O O Hf O O O O Hf Hf O O Hf O O O Hf Hf Hf O Hf O O Hf O O O P Li O O O P O O P O O O O P O O P P O O O Li O O", "tags": "011011000100011110110110101111011001110111111100100100111010000011000100212111112222122221121212211111221112212111212121221212121222212221112211111111111111111111111111", "positions_angstrom": [[5.265, 9.789, 6.425], [7.559, 5.756, 9.429], [1.724, 0.0, 12.226], [4.364, 3.748, 6.83], [8.64, 5.264, 10.551], [9.511, 2.801, 12.927], [2.082, 4.79, 7.48], [4.171, 7.804, 8.438], [0.012, 1.104, 7.152], [4.308, 9.981, 11.844], [4.382, 6.175, 8.157], [0.307, 8.926, 6.16], [2.952, 1.602, 7.635], [6.81, 3.05, 11.079], [9.166, 8.577, 11.64], [6.588, 5.417, 12.501], [3.31, 6.582, 15.447], [5.263, 8.869, 7.802], [9.769, 2.992, 11.3], [8.464, 9.988, 12.03], [6.665, 4.502, 8.95], [4.159, 8.395, 11.572], [1.771, 2.926, 9.398], [0.81, 10.486, 6.263], [8.394, 0.013, 13.605], [8.231, 9.89, 6.397], [1.612, 9.037, 12.914], [6.719, 6.869, 11.866], [1.309, 6.062, 13.902], [9.371, 1.32, 13.513], [0.596, 0.721, 8.65], [4.012, 3.461, 12.168], [8.098, 3.502, 13.322], [3.448, 6.298, 5.789], [4.139, 8.991, 5.499], [8.16, 7.472, 12.271], [3.104, 0.524, 11.568], [3.408, 1.996, 12.027], [2.056, 1.378, 8.968], [2.663, 7.983, 12.143], [9.38, 8.276, 10.03], [8.989, 9.339, 14.487], [6.627, 6.806, 10.24], [0.941, 7.406, 15.93], [10.004, 4.413, 10.545], [2.818, 4.374, 12.734], [1.498, 8.148, 5.369], [10.365, 4.466, 8.956], [6.734, 3.818, 12.539], [6.758, 9.815, 5.738], [2.825, 8.132, 7.58], [5.803, 3.464, 9.859], [8.307, 6.558, 8.249], [2.994, 7.885, 5.972], [4.02, 8.012, 10.015], [2.889, 0.48, 9.972], [1.272, 4.738, 12.96], [8.932, 0.849, 6.788], [0.186, 8.406, 12.32], [9.318, 9.075, 5.471], [3.603, 5.219, 7.05], [0.397, 2.699, 7.041], [4.455, 2.186, 7.436], [5.073, 0.924, 6.599], [4.5, 4.024, 10.698], [0.634, 5.222, 11.483], [5.297, 2.321, 8.835], [10.45, 8.149, 7.578], [1.056, 3.74, 8.15], [5.41, 7.715, 12.312], [9.045, 8.014, 8.408], [8.076, 9.159, 7.83], [2.09, 5.626, 24.571], [3.832, 9.847, 19.597], [9.085, 5.626, 24.568], [7.265, 4.876, 19.807], [5.488, 8.201, 18.613], [3.912, 5.303, 20.35], [4.598, 1.469, 18.161], [9.768, 8.688, 16.227], [9.078, 2.816, 24.627], [2.084, 0.375, 24.577], [0.336, 1.667, 24.205], [0.34, 0.414, 22.622], [8.609, 8.871, 19.162], [9.092, 9.505, 23.108], [9.09, 0.377, 24.579], [0.335, 3.14, 22.819], [3.837, 6.916, 24.204], [8.186, 9.164, 17.23], [5.493, 9.879, 16.083], [5.587, 8.066, 24.631], [7.415, 1.23, 20.634], [5.583, 0.375, 24.564], [3.339, 9.687, 15.964], [7.345, 0.408, 22.621], [2.088, 4.253, 23.1], [9.213, 2.003, 20.814], [5.519, 1.686, 21.024], [1.999, 1.751, 20.605], [5.553, 3.043, 17.703], [5.731, 8.988, 20.988], [9.082, 4.251, 23.102], [7.323, 5.662, 22.621], [1.789, 8.201, 19.184], [3.869, 1.402, 20.088], [6.979, 3.002, 19.247], [5.58, 4.255, 23.104], [2.09, 2.818, 24.628], [9.493, 4.861, 20.618], [2.087, 8.068, 24.629], [3.742, 7.495, 20.239], [1.478, 9.456, 20.604], [7.321, 10.428, 19.188], [7.342, 8.386, 22.819], [3.689, 3.491, 19.33], [5.582, 5.624, 24.582], [9.182, 9.743, 20.891], [3.825, 0.406, 22.616], [0.134, 0.861, 18.548], [5.588, 9.497, 23.1], [5.58, 2.816, 24.628], [4.241, 4.339, 16.865], [3.838, 8.382, 22.811], [8.92, 6.714, 16.425], [3.832, 1.666, 24.197], [2.314, 4.004, 17.746], [3.834, 3.13, 22.803], [2.878, 5.903, 18.515], [7.336, 6.915, 24.205], [0.34, 8.386, 22.809], [0.342, 5.663, 22.616], [7.33, 3.136, 22.809], [0.294, 0.8, 20.598], [0.34, 6.919, 24.199], [2.089, 9.504, 23.102], [3.841, 5.659, 22.62], [4.471, 6.544, 17.339], [5.668, 4.572, 21.052], [0.638, 4.43, 18.831], [7.333, 1.669, 24.2], [9.092, 8.066, 24.631], [0.06, 0.205, 16.156], [1.344, 2.349, 16.942], [4.764, 8.656, 19.885], [6.4, 9.715, 17.695], [5.299, 3.365, 13.161], [0.647, 6.706, 19.988], [6.837, 0.414, 14.108], [5.722, 0.677, 15.22], [0.003, 8.639, 18.267], [2.12, 9.203, 14.422], [1.806, 6.279, 15.416], [6.416, 6.7, 16.628], [1.535, 4.952, 16.103], [1.815, 4.728, 20.929], [5.481, 5.533, 18.905], [0.877, 0.917, 17.224], [0.305, 3.585, 13.548], [2.222, 0.11, 17.303], [7.75, 6.29, 17.281], [0.468, 5.182, 20.171], [4.293, 0.788, 14.674], [7.942, 6.859, 18.798], [3.246, 8.271, 17.373], [1.21, 7.063, 11.18], [6.205, 1.886, 16.032], [7.681, 4.788, 17.636]]}, "structure_after_r2SCAN": {"cell_angstrom": [10.5, 10.5, 30.0], "elements": "Si Si O O O Si O Si Si O O Si O O Si O O O O O O Si O O Si Si Si Si O O O Si O O O O Si O Si O O O O O Si O O O Si O O Si O Si O O Si O O O Si O Si O O O O O Si O Si O O O O Hf O Hf O Hf O O Hf O Hf Hf O O Hf O O O Hf O Hf O Hf O O O Hf O Hf O Hf Hf O Hf O O O O O O O O O O O O Hf O O O O Hf Hf O O Hf O O O Hf Hf Hf O Hf O O Hf O O O P Li O O O P O O P O O O O P O O P P O O O Li O O", "tags": "011011000100011110110110101111011001110111111100100100111010000011000100212111112222122221121212211111221112212111212121221212121222212221112211111111111111111111111111", "positions_angstrom": [[5.265, 9.789, 6.425], [7.542, 5.768, 9.425], [1.737, 0.106, 12.219], [4.364, 3.748, 6.83], [8.611, 5.254, 10.537], [9.411, 2.698, 12.836], [2.082, 4.79, 7.48], [4.171, 7.804, 8.438], [0.012, 1.104, 7.152], [4.319, 9.985, 11.794], [4.382, 6.175, 8.157], [0.307, 8.926, 6.16], [2.952, 1.602, 7.635], [6.76, 3.039, 11.088], [9.133, 8.598, 11.587], [6.572, 5.428, 12.459], [3.056, 6.366, 15.14], [5.263, 8.869, 7.802], [9.636, 2.913, 11.204], [8.324, 9.982, 11.805], [6.665, 4.502, 8.95], [4.113, 8.4, 11.577], [1.778, 2.924, 9.388], [0.81, 10.486, 6.263], [8.152, -0.042, 13.385], [8.231, 9.89, 6.397], [1.567, 9.173, 12.948], [6.691, 6.886, 11.843], [1.064, 6.016, 13.626], [9.19, 1.22, 13.386], [0.596, 0.721, 8.65], [4.012, 3.493, 12.143], [8.081, 3.512, 13.297], [3.448, 6.298, 5.789], [4.139, 8.991, 5.499], [8.159, 7.451, 12.201], [3.132, 0.537, 11.533], [3.499, 2.022, 11.862], [2.056, 1.378, 8.968], [2.617, 8.078, 12.193], [9.382, 8.267, 10.0], [8.614, 9.217, 14.246], [6.595, 6.818, 10.211], [0.716, 7.229, 15.768], [9.932, 4.349, 10.507], [2.762, 4.313, 12.725], [1.498, 8.148, 5.369], [10.365, 4.466, 8.956], [6.708, 3.835, 12.54], [6.758, 9.815, 5.738], [2.825, 8.132, 7.58], [5.785, 3.48, 9.861], [8.307, 6.558, 8.249], [2.994, 7.885, 5.972], [4.003, 8.006, 10.013], [2.874, 0.438, 9.938], [1.191, 4.562, 12.874], [8.932, 0.849, 6.788], [0.134, 8.535, 12.333], [9.318, 9.075, 5.471], [3.603, 5.219, 7.05], [0.397, 2.699, 7.041], [4.455, 2.186, 7.436], [5.073, 0.924, 6.599], [4.5, 4.107, 10.682], [0.606, 5.067, 11.407], [5.297, 2.321, 8.835], [10.45, 8.149, 7.578], [1.056, 3.74, 8.15], [5.371, 7.706, 12.298], [9.045, 8.014, 8.408], [8.076, 9.159, 7.83], [1.781, 5.223, 24.098], [3.636, 9.488, 19.213], [8.776, 5.223, 24.094], [6.995, 4.558, 19.372], [5.315, 7.878, 18.168], [3.607, 4.949, 19.879], [3.991, 1.004, 17.447], [9.387, 8.416, 15.948], [8.769, 2.414, 24.154], [1.775, -0.027, 24.104], [0.027, 1.265, 23.732], [0.031, 0.011, 22.148], [8.069, 8.531, 18.847], [8.783, 9.102, 22.634], [8.781, -0.026, 24.106], [0.026, 2.738, 22.346], [3.528, 6.513, 23.73], [7.774, 8.815, 16.889], [5.32, 9.717, 15.653], [5.278, 7.663, 24.157], [7.024, 1.019, 20.243], [5.274, -0.027, 24.09], [3.195, 9.896, 16.068], [7.036, 0.006, 22.148], [1.779, 3.851, 22.627], [8.857, 1.692, 20.509], [5.08, 1.354, 20.482], [1.616, 1.432, 20.159], [5.138, 2.749, 17.373], [5.539, 8.522, 20.529], [8.774, 3.848, 22.628], [7.014, 5.259, 22.148], [1.415, 8.061, 18.654], [3.427, 1.002, 19.599], [6.669, 2.684, 18.836], [5.271, 3.853, 22.631], [1.781, 2.415, 24.155], [9.227, 4.557, 20.054], [1.778, 7.665, 24.156], [3.51, 7.109, 19.714], [1.217, 9.145, 20.192], [6.93, 10.191, 18.828], [7.033, 7.984, 22.345], [3.444, 3.061, 18.795], [5.274, 5.221, 24.109], [8.904, 9.361, 20.442], [3.516, 0.004, 22.143], [-0.452, 0.842, 18.165], [5.279, 9.094, 22.627], [5.271, 2.413, 24.155], [3.962, 3.945, 16.339], [3.529, 7.98, 22.337], [8.645, 6.4, 16.025], [3.523, 1.264, 23.724], [2.053, 3.666, 17.216], [3.525, 2.727, 22.329], [2.655, 5.527, 17.983], [7.028, 6.512, 23.732], [0.031, 7.984, 22.335], [0.033, 5.26, 22.143], [7.021, 2.733, 22.336], [-0.111, 0.484, 20.187], [0.031, 6.517, 23.726], [1.78, 9.101, 22.629], [3.532, 5.256, 22.146], [4.232, 6.329, 16.936], [5.352, 4.238, 20.577], [0.386, 4.069, 18.3], [7.024, 1.267, 23.726], [8.783, 7.663, 24.158], [-0.27, -0.123, 15.878], [1.256, 1.826, 16.554], [4.534, 8.266, 19.437], [6.137, 9.538, 17.27], [5.268, 3.413, 13.164], [0.422, 6.376, 19.403], [6.592, 0.419, 13.741], [5.52, 0.575, 14.907], [-0.489, 8.414, 17.98], [1.985, 9.314, 14.47], [1.556, 6.136, 15.162], [6.152, 6.331, 16.167], [1.248, 4.728, 15.665], [1.533, 4.392, 20.409], [5.184, 5.114, 18.401], [0.466, 0.573, 17.004], [0.28, 3.364, 13.429], [1.611, -0.427, 17.459], [7.467, 5.916, 16.849], [0.206, 4.867, 19.615], [4.085, 0.818, 14.452], [7.613, 6.472, 18.376], [3.115, 8.15, 16.979], [1.122, 6.923, 11.769], [6.068, 1.68, 15.82], [7.416, 4.42, 17.193]]}, "run_times": ["melt and quench of 2 cells with the learned potential PET-MAD, 64 runs (168 atoms): 2,181 to 4,657 s each on 4 vCPUs (AMD EPYC, Intel Xeon).", "r²SCAN relaxation, 128 runs (168 atoms): 106 to 568 s each on 16 vCPUs (AMD EPYC, Intel Xeon).", "HSE06 single point, 4 runs (168 atoms): 390 to 736 s each on 16 vCPUs (AMD EPYC, Intel Xeon)."]}